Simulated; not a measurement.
{"formula": "TiNbSnC", "space_group": "P-3m1", "property": "relaxed structure and formation energy", "method": {"name": "r²SCAN", "program": "dft", "known_error": "On alloys and other crystals with few anions or none in our tests, it missed measured formation enthalpies by 0.05 eV per atom and volumes by 1.5% on average. Its competing phases and elements may have used any of our builds. Put on one zero, their energies agreed within 0.13 meV per atom in nine of ten, but about one magnetic run in fifty ended in another state."}, "notes": ["A learned potential took the relaxation's first steps, and DFT finished it. No distortion of lower symmetry was looked for, except any that an order of spins or orbitals brings, so the crystal may be unstable against one.", "The values with spin–orbit coupling rest on a further run, with no atom moved. All the others leave it out.", "The hull is built from a list of measured and predicted phases of these elements, in the same method. Most of those were relaxed by a learned potential and then loosely by DFT, which in a few left the potential's cell as it was.", "In our tests the cohesive energies of 22 transition metals missed by 0.4 eV per atom on average, and a compound carries its elements' errors in proportion.", "The states at the Fermi level are averaged over about 0.1 eV.", "A label such as C1 counts that element's sites, in the structure's order.", "r²SCAN puts grey tin, the reference for Sn, about 0.1 eV per atom too far below white tin, the metal (against the real difference in Mehl et al., arXiv:2010.07168). So a metal's formation energy can be about 0.1 eV too high for each Sn atom, as our fit to measured intermetallics also finds, with a wide scatter. That changes its energy above the hull only where elemental Sn is a competing phase."], "caution": "Some of these results are doubtful; see the notes after them.", "values": {"formation_energy_eV_per_atom": -0.639, "energy_above_hull_meV_per_atom": 6, "cohesive_energy_eV_per_atom": 6.14, "band_gap_eV": 0.0, "states_at_fermi_level_per_eV_per_atom": 0.45, "unenhanced_sommerfeld_coefficient_mJ_per_K2_per_mol_of_atoms": 1.05, "density_g_per_cm3": 7.32, "volume_Å3_per_atom": 15.39, "magnetic_order": "none", "formation_energy_with_spin_orbit_eV_per_atom": -0.639, "band_gap_with_spin_orbit_eV": 0.0, "states_at_fermi_level_with_spin_orbit_per_eV_per_atom": 0.45, "dimensions_of_bonding": 3, "is_polar": false, "nearest_neighbours_Å": {"Ti–C": 2.15, "Nb–C": 2.19, "Ti–Sn": 2.95}, "neighbours": {"Ti": "3 C at 2.15 Å, 9 Ti (3 at 2.87 and 6 at 3.21 Å) and 3 Sn at 2.95 Å", "Nb": "3 C at 2.19 Å, 3 Sn at 2.98 Å and 9 Nb (3 at 2.98 and 6 at 3.21 Å)", "Sn": "3 Ti at 2.95 Å, 3 Nb at 2.98 Å and 6 Sn at 3.21 Å [anticuboctahedron]", "C1": "6 Ti at 2.15 Å [CTi₆ octahedron, angles 84 to 96°]", "C2": "6 Nb at 2.19 Å [CNb₆ octahedron, angles 86 to 94°]"}, "lowest_mixture_of_other_formulas": [{"formula": "Ti2Nb4Sn3C3", "space_group": "C2/c", "share_of_atoms": 0.5, "formation_energy_eV_per_atom": -0.591, "structure_is_from": "OQMD"}, {"formula": "Ti4Nb2Sn3C3", "space_group": "C2/c", "share_of_atoms": 0.5, "formation_energy_eV_per_atom": -0.697, "structure_is_from": "OQMD"}], "energy_above_that_mixture_meV_per_atom": 6}, "structure": {"cell": {"a": 3.21, "c": 13.802}, "sites": [["Ti", "2d", "1/3", "2/3", 0.0796], ["Nb", "2d", "1/3", "2/3", 0.4153], ["Sn", "2d", "1/3", "2/3", 0.7539], ["C", "1a", 0, 0, 0], ["C", "1b", 0, 0, 0.5]], "relaxed_in": "r²SCAN", "before_relaxation": {"source": "a calculated one from the Open Quantum Materials Database", "space_group": "P-3m1", "cell": {"a": 3.22, "c": 13.863}, "sites": [["Ti", "2d", "1/3", "2/3", 0.0791], ["Nb", "2d", "1/3", "2/3", 0.4152], ["Sn", "2d", "1/3", "2/3", 0.7538], ["C", "1a", 0, 0, 0], ["C", "1b", 0, 0, 0.5]]}}, "notes_on_the_results": {"notes": ["Through its 3 C, Ti shares edges with 3 Ti, and corners with 9 Ti (Ti–C–Ti 96 to 180°). Through its 3 C, Nb shares edges with 3 Nb, and corners with 9 Nb (Nb–C–Nb 94 to 180°). That count leaves out Sn.", "The formation energy is relative to ω-Ti (lower in r²SCAN than its usual form), bcc Nb, grey Sn and graphite.", "Another structure of this formula, one from OQMD in space group P-6m2, lies 3 meV per atom below the crystal, which counts as a tie, and has nearly the same volume.", "No lower state came from starting with parallel or opposed spins."]}, "run_times": {"relaxation_and_ground_state": ["The learned potential PET-MAD, first guess at the structure, which DFT may not use (8 atoms): 12 s on 4 vCPUs (AMD EPYC).", "r²SCAN single point, 8 runs: from 11 s (8 atoms, 98 k-points, spin-polarised) to 38 s (16 atoms, 144 k-points, spin-polarised, light settings) on 4 vCPUs (Intel Xeon), summing to 2.8 min.", "r²SCAN single point, 2 runs (16 atoms, 144 k-points, spin-polarised, light settings): 10 to 16 s each on 16 vCPUs.", "r²SCAN relaxation, 2 runs (8 atoms): 11 s (432 k-points, 5 steps) and 15 s (900 k-points, 4 steps) on 16 vCPUs (Intel Xeon).", "r²SCAN single point with band energies (8 atoms, 432 k-points, bands at 221 k-points): 7 s on 16 vCPUs (Intel Xeon).", "r²SCAN single point with density of states (8 atoms, 225 k-points, 1,800-point k-mesh for the density of states): 38 s on 4 vCPUs (Intel Xeon).", "r²SCAN+SOC single point with density of states (8 atoms, 225 k-points, 1,800-point k-mesh for the density of states): 16 s on 16 vCPUs (Intel Xeon).", "Together these used 34 vCPU-minutes."]}}